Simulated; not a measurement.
{"formula": "Ba3CrTa2O9", "space_group": "C2/m", "property": "electronic permittivity and Born charges", "method": {"name": "HSE06 perturbation theory, with the ions held, on the structure from r²SCAN+U (U = 1 eV on Cr), in its magnetic order and averaged over that order's domains", "program": "dft", "known_error": "In our tests of HSE06 on 15 magnetic insulators, beside four in which it gave no value or didn't finish, the electronic permittivity was typically 6% from the measured one, and no crystal's mean error was much over 10%, except in two compounds of Eu, whose values were 20 and 51% too high."}, "notes": ["The indices and the reflectance, at normal incidence, hold well below the gap and above the vibrations, and the polarisability is by Clausius and Mossotti's relation. A single permittivity is a mean over directions, and the single index and the reflectance follow from the mean electronic permittivity. The principal indices are listed lowest first, and the birefringence is their spread.", "Tensors have x along a and y in the plane of a and b, and a Born tensor is that of the atom at its site's listed position, with a row for each direction of the field. An element's sites are numbered in the structure's order.", "The structure's stability wasn't tested in HSE06.", "The values leave out spin–orbit coupling.", "The remaining notes are on the crystal's structure and ground state.", "In our tests on oxides, the gap in r²SCAN with a U missed measured ones by 0.5 eV on average, and was about as often too wide as too narrow.", "r²SCAN+U can choose the wrong magnetic order, or give one to a crystal that really has none.", "With a U, an order of the d orbitals can distort a crystal far more than it really does."], "caution": "Some of these results are doubtful; see the notes after them.", "values": {"electronic_permittivity": 4.43, "refractive_index": 2.11, "principal_refractive_indices": [2.084, 2.113, 2.119], "birefringence": 0.035, "reflectance_below_the_gap": 0.127, "electronic_polarisability_Å3_per_formula_unit": 26.7, "electronic_permittivity_tensor": [[4.42, 0, 0.06], [0, 4.49, 0], [0.06, 0, 4.39]], "born_charges_e": [{"site": "Ba1", "mean": 2.78, "tensor": [[2.95, 0, -0.03], [0, 2.93, 0], [-0.04, 0, 2.45]]}, {"site": "Ba2", "mean": 2.81, "tensor": [[2.77, 0, -0.04], [0, 2.7, 0], [0.01, 0, 2.95]]}, {"site": "Cr", "mean": 2.43, "tensor": [[2.19, 0, 0.12], [0, 2.57, 0], [0.12, 0, 2.54]]}, {"site": "Ta", "mean": 6.68, "tensor": [[6.75, 0, 0.21], [0, 6.9, 0], [0.22, 0, 6.39]]}, {"site": "O1", "mean": -2.96, "tensor": [[-3.91, 0, 1.37], [0, -2.03, 0], [1.34, 0, -2.93]]}, {"site": "O2", "mean": -2.93, "tensor": [[-2.41, 0.94, -0.81], [0.97, -3.44, 1.39], [-0.81, 1.35, -2.96]]}, {"site": "O3", "mean": -2.61, "tensor": [[-3.36, 0, 0.93], [0, -1.94, 0], [0.84, 0, -2.53]]}, {"site": "O4", "mean": -2.54, "tensor": [[-2.19, -0.69, -0.5], [-0.68, -2.98, -0.91], [-0.48, -0.91, -2.44]]}]}, "structure": {"cell": {"a": 10.263, "b": 5.708, "c": 7.174, "beta": 93.49}, "sites": [["Ba", "2a", 0, 0, 0], ["Ba", "4i", 0.3308, 0, 0.6629], ["Cr", "2c", 0, 0, 0.5], ["Ta", "4i", 0.3385, 0, 0.1735], ["O", "2b", 0, 0.5, 0], ["O", "4e", 0.25, 0.25, 0], ["O", "4i", 0.1892, 0, 0.3179], ["O", "8j", 0.0769, 0.2537, 0.6778]], "relaxed_in": "r²SCAN+U (U = 1 eV on Cr)", "starting_structure": "a calculated one from the Open Quantum Materials Database"}, "ground_state": {"method": "r²SCAN+U", "program": "dft", "energy_above_hull_meV_per_atom": 14, "magnetic_order": "antiferromagnetic"}, "notes_on_the_results": {"notes": ["Where the gap without exact exchange is narrow or closed, as it is here, HSE06's electronic permittivity can be far off.", "The remaining notes are on the crystal's structure and ground state.", "The crystal's relaxation began in space group P-3m1 with 15 atoms in the primitive cell, and didn't keep that symmetry.", "The lowest calculated mixture of competing phases rests on the fitted energy of Cr, with which that metal's compounds are usually off by 0.1 eV for each of its atoms, and seldom by over 0.3. Alloys and other metal-rich compounds of Cr are left out in r²SCAN+U, and one of them might lower the mixture."]}, "run_times": {"this_property": ["HSE06 single point (30 atoms, 18 k-points, spin-polarised): 15 min on 16 vCPUs (Intel Xeon).", "HSE06 DFPT permittivity and Born charges with their ground state (30 atoms, 18 k-points, further k-points of its own for the field's response, spin-polarised): 20 min on 32 vCPUs (Intel Xeon).", "Together these used 15 vCPU-hours."]}}